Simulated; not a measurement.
{"formula": "BaTaAsO6", "space_group": "P312", "property": "effective masses", "method": {"name": "r²SCAN without spin–orbit coupling or phonons, as the bare bands' conductivity masses, averaged over each edge's carriers at 300 K", "program": "The DFT code and BoltzTraP2 26.3.1", "known_error": "In our tests against HSE06 with spin–orbit coupling, r²SCAN's mean masses were 8% off for the electrons of 12 semiconductors and 13% off for the holes of nine, which were mostly too light."}, "notes": ["A carrier's mass is the harmonic mean over directions.", "The distance to the next band is the least at one k-point, among the states within 0.1 eV of the edge.", "Spin–orbit coupling on its heavy atoms can change the masses markedly.", "The remaining notes are on the crystal's structure and ground state.", "In a wide-gap oxide of Ti, V, Nb, Ta, Mo or W, the gap in r²SCAN is typically 0 to 15% below the measured edge of absorption, by our tests."], "values": {"electron_mass_mₑ": 0.7, "electron_masses_by_direction_mₑ": {"in the ab plane": 0.52, "along c": 2.0}, "electron_density_of_states_mass_mₑ": 0.78, "effective_density_of_conduction_states_at_300_K_per_cm3": 1.7e+19, "conduction_bottom_at": "Γ", "distance_to_the_next_conduction_band_eV": 2.29, "hole_mass_mₑ": 2.2, "hole_masses_by_direction_mₑ": {"in the ab plane": 2.9, "along c": 1.4}, "hole_density_of_states_mass_mₑ": 2.0, "effective_density_of_valence_states_at_300_K_per_cm3": 7.1e+19, "valence_top_at": "Γ", "distance_to_the_next_valence_band_eV": 0.19}, "structure": {"cell": {"a": 5.161, "c": 5.735}, "sites": [["Ba", "1a", 0, 0, 0], ["Ta", "1d", "1/3", "2/3", 0.5], ["As", "1f", "2/3", "1/3", 0.5], ["O", "6l", 0.4017, 0.0203, 0.3137]], "relaxed_in": "r²SCAN", "starting_structure": "a calculated one from the Alexandria database"}, "ground_state": {"method": "r²SCAN", "program": "dft", "energy_above_hull_meV_per_atom": 70, "magnetic_order": "none"}, "run_times": {"this_property": ["r²SCAN single point with band energies, 3 runs (9 atoms, 81 k-points): from 13 s (bands at 55 k-points) to 18 s (bands at 75 k-points) on 4 vCPUs (AMD EPYC), summing to 46 s.", "r²SCAN single point with band energies, 2 runs (9 atoms, 81 k-points, bands at 320 k-points): 10 s each on 16 vCPUs (AMD EPYC).", "BoltzTraP2, band interpolation and Boltzmann transport (9 atoms, 4 bands, 240 irreducible k-points): 9 s on 4 vCPUs (AMD EPYC).", "Together these used 9.0 vCPU-minutes."]}}